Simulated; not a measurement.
{"formula": "SrPtWO6", "space_group": "P312", "property": "piezoelectric response", "method": {"name": "r²SCAN, from the Berry phases and stresses of strained cells, the Born charges and the vibrations at Γ, at 0 K", "program": "dft", "known_error": "In our tests of r²SCAN on three crystals like wurtzite, d₃₃ was 2 to 20% from the measured one, and a soft crystal's coefficients, or those whose electrons' and atoms' parts largely cancel, can be much further off."}, "notes": ["The coefficients are the independent ones of one domain, in Voigt's notation, with x along a and y in the plane of a and b. e is for a held strain, and d for a free crystal. Both change sign in the inverted crystal.", "The values leave out spin–orbit coupling.", "The remaining notes are on the crystal's structure and ground state.", "In our tests on compounds of Rh, Ir, Pd, Pt or Au with oxygen or a halogen, the gap in r²SCAN was typically 30 to 50% narrower than HSE06's, which may itself be too wide.", "With spin–orbit coupling a gap in r²SCAN is usually too narrow, so it needn't be nearer the real one than the gap without."], "values": {"largest_longitudinal_e_C_per_m2": 0.17, "largest_longitudinal_d_pC_per_N": 2.8, "largest_shear_d_pC_per_N": 7.9, "size_of_hydrostatic_d_pC_per_N": 0.0, "largest_longitudinal_g_mV_m_per_N": 21.1, "largest_thickness_coupling_k2_percent": 0.1, "largest_shear_thickness_coupling_k2_percent": 1.2, "largest_clamped_film_e31f_C_per_m2": 0.41, "largest_harvesting_figure_GPa": 1.3, "e_C_per_m2": {"e14": 0.21, "e22": -0.17}, "d_pC_per_N": {"d14": 6.9, "d22": -2.8}, "elastic_constants_GPa": {"C11": 206, "C12": 114, "C13": 69.3, "C33": 103, "C44": 40.1, "C15": 11.9}}, "structure": {"cell": {"a": 5.254, "c": 5.322}, "sites": [["Sr", "1a", 0, 0, 0], ["Pt", "1d", "1/3", "2/3", 0.5], ["W", "1f", "2/3", "1/3", 0.5], ["O", "6l", 0.3813, 0.0127, 0.2984]], "relaxed_in": "r²SCAN", "starting_structure": "a calculated one from the Alexandria database"}, "ground_state": {"method": "r²SCAN", "program": "dft", "energy_above_hull_meV_per_atom": 115, "magnetic_order": "none"}, "notes_on_the_results": {"notes": ["The longitudinal e is largest in size along the lattice's [1 −1 0], at −0.17 C/m². Of that, +0.23 comes from the electrons with the atoms held, and −0.40 from the atoms' shifts, to which the vibration at 487 cm⁻¹ (88% O and 10% Pt, by kinetic energy) gives −0.25.", "A plate's most nearly longitudinal thickness vibration has a coupling k² of up to 0.1%, with the plate's normal along the lattice's [1 −1 0]. Along it, the static permittivity with the cell held is 14.5, and the stiffness against stretching is 206 GPa. A shear thickness vibration's k² is up to 1.2%, with the normal along (x, y, z) = (0.84, 0.00, 0.54). Its motion is along (x, y, z) = (0.00, 1.00, 0.00), with an e of 0.22 C/m² in size and a stiffness at zero field of 33.5 GPa. The static permittivity along that normal is 13.8.", "In a film that its substrate holds in the plane, the transverse coefficient e₃₁,f, which is the charge on its faces for a stretch in the plane, is up to 0.41 C/m² in size, with the film's normal along the lattice's [1 −1 0]. With that normal, e₃₁,f is +0.41 C/m² for a stretch along (x, y, z) = (0.42, 0.73, 0.53), against −0.08 for one across that. Of the +0.41, −0.58 comes from the electrons with the atoms held, and +0.99 from the atoms' shifts, to which the vibration at 487 cm⁻¹ (88% O and 10% Pt, by kinetic energy) gives +0.59. The harvesting figure e₃₁,f²/ε is up to 1.3 GPa, with the normal along the lattice's [1 −1 0], where the film's relative permittivity is 14.5.", "In size, the largest longitudinal d is 2.8 pC/N, along the lattice's [1 −1 0]. The largest voltage coefficient g of a plate with electrodes on its faces, which is d over the free crystal's permittivity, both along its normal, is 21.1 mV m/N, along the lattice's [1 −1 0]. The largest shear coefficient of any cut is 7.9 pC/N in size, with the field along (x, y, z) = (−0.94, 0.00, 0.33), and the shear in the plane normal to the field. The crystal isn't polar, so an equal pressure on all sides gives no polarisation."]}, "run_times": {"this_property": ["r²SCAN DFPT Γ-point phonons, permittivity and Born charges with their ground state (9 atoms, 5×5×5 k-mesh, further k-points of its own for the field's response): 25 s on 16 vCPUs (Intel Xeon).", "r²SCAN single point with Berry-phase polarisation, 5 runs (9 atoms, 5×5×5 k-mesh): 10 to 15 s each on 4 vCPUs (Intel Xeon), summing to 64 s.", "Together these used 11 vCPU-minutes."]}}